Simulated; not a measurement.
{"material": "amorphous Zn₀.₈Zr₀.₂O₁.₂ on GaN", "family": "amorphous insulators on GaN and silicon carbide", "design": {"channel": "GaN", "host": "Zn", "guest": "Zr", "share": 0.2, "nitrogen": 0}, "what": "one cell of amorphous Zn₀.₈Zr₀.₂O₁.₂", "formula": "Zn48Zr12O72", "method": "Quenched from the melt with the learned potential PET-MAD, which also gave the vibrations, and relaxed with its cell in r²SCAN (our DFT code). The gap with vibrations is from one snapshot, so its difference from the gap at rest is noisy. A gap is at Γ. It passes over one filled level for every 20 anions, and up to as many empty ones that are spread over fewer than ten atoms. The optical permittivity is from r²SCAN in VASP.", "check_against_measurements": {"summary": "Barriers for holes were compared with 18 photoemission values from three groups, mostly of simple oxides on GaN. A change of insulator within one group's values was 0.63 eV off, against 1.03 eV for predicting no change, but among the metal oxides alone it was hardly better than predicting no change. Barriers for electrons failed the same check (1.6 eV off, no better than no change), and oxynitrides, the interface's own dipole and the other properties are unchecked.", "properties": {"barrier for holes": {"bar": "missed, with an error in a change of 0.63 eV, where 0.5 was allowed and predicting no change gives 1.03", "least_change_taken_as_resolved": "0.65 eV"}}, "failed": {"barrier for electrons": "an error in a change of 1.63 eV, against a bar of 0.50 and 1.60 for predicting no change"}}, "known_limit": "Against 12 measured cases on GaN and SiC, ten of this method's conduction edges were within about 0.8 eV, as often high as low. MgO's was about 3 eV too low, and that of an oxide of Al and Ti 1.5 eV too high. So a change in the barrier for electrons between insulators was no better than predicting none.", "caveats": ["By our own rule, a cell is partly crystallised if its cations' strongest Bragg peak is over half a perfect crystal's. Glassy ones have 0.15 to 0.4 of it, and some lie between.", "The hybrid's gaps of these glasses can miss those of real films by about 2 eV either way. Silica's is 9.9 eV against a measured 8.9 (Afanas'ev and Stesmans, 2000), and MgO's barriers on GaN are 2.3 eV for holes and 0.1 for electrons, against a measured 1.2 and 2.8 (Supardan and colleagues, 2019)."], "quench_ps": 15.6, "partly_crystallised": false, "density_g_cm3": 5.469, "optical_permittivity_zz": 4.185, "gap_ev": {"r2scan": 2.214, "hse06": 3.415, "dielectric_dependent_pbe0": 4.037, "dielectric_dependent_pbe0_with_vibrations": 3.79}, "cations": {"Zn": {"anions_around": 3.979, "median_bond_angstrom": 1.984}, "Zr": {"anions_around": 6.25, "median_bond_angstrom": 2.137}}, "largest_force_left_ev_angstrom": 0.05, "structure_from_learned_potential": {"lattice_angstrom": [[11.811, 0.0, 0.0], [0.0, 11.811, 0.0], [0.0, 0.0, 11.811]], "sites_fractional": [["Zn", 0.1085, 0.581, 0.2779], ["Zn", 0.0665, 0.0398, 0.029], ["Zn", 0.3097, 0.6837, 0.5241], ["O", 0.3545, 0.4366, 0.0256], ["O", 0.2106, 0.0458, 0.9404], ["Zn", 0.892, 0.7373, 0.2806], ["Zn", 0.6895, 0.7383, 0.0772], ["Zn", 0.6627, 0.2119, 0.6741], ["Zn", 0.2652, 0.6382, 0.0396], ["O", 0.4001, 0.1573, 0.3228], ["O", 0.8853, 0.5249, 0.0111], ["Zn", 0.8109, 0.035, 0.8984], ["O", 0.3964, 0.6283, 0.1433], ["O", 0.5887, 0.8985, 0.6927], ["O", 0.6845, 0.4438, 0.1842], ["O", 0.6019, 0.737, 0.4438], ["O", 0.9721, 0.1046, 0.9014], ["O", 0.1724, 0.6632, 0.6042], ["Zn", 0.0626, 0.1383, 0.5127], ["Zr", 0.6744, 0.5555, 0.8963], ["Zn", 0.8315, 0.2151, 0.4907], ["O", 0.4689, 0.0166, 0.5201], ["Zn", 0.8652, 0.3797, 0.6885], ["O", 0.0283, 0.6833, 0.9125], ["O", 0.4336, 0.2006, 0.9665], ["Zn", 0.0276, 0.7328, 0.5226], ["Zr", 0.4298, 0.3403, 0.3654], ["O", 0.0239, 0.4575, 0.3414], ["O", 0.9763, 0.7269, 0.6865], ["Zr", 0.4237, 0.1585, 0.1401], ["O", 0.4983, 0.5026, 0.2998], ["Zr", 0.1345, 0.6995, 0.7783], ["O", 0.0316, 0.7073, 0.2007], ["Zn", 0.6374, 0.8081, 0.2995], ["Zr", 0.2107, 0.3632, 0.1089], ["Zr", 0.1186, 0.3281, 0.7112], ["Zn", 0.2268, 0.8307, 0.3604], ["Zn", 0.5597, 0.5966, 0.6347], ["O", 0.9364, 0.4981, 0.5923], ["O", 0.1737, 0.9523, 0.2626], ["Zn", 0.116, 0.8401, 0.1405], ["Zn", 0.3484, 0.1196, 0.578], ["O", 0.9046, 0.6802, 0.4344], ["O", 0.4993, 0.3149, 0.1837], ["Zn", 0.0245, 0.967, 0.3398], ["Zn", 0.9324, 0.145, 0.7331], ["O", 0.3701, 0.083, 0.7412], ["O", 0.6003, 0.1203, 0.2164], ["O", 0.7053, 0.6788, 0.6587], ["Zn", 0.6487, 0.4084, 0.5034], ["Zn", 0.3533, 0.5794, 0.2941], ["Zn", 0.3213, 0.9291, 0.9789], ["O", 0.9296, 0.0921, 0.4142], ["Zn", 0.0942, 0.5246, 0.5892], ["Zr", 0.9645, 0.2285, 0.2463], ["Zn", 0.8953, 0.5055, 0.4283], ["O", 0.0949, 0.863, 0.4613], ["Zn", 0.4249, 0.3586, 0.6466], ["O", 0.6124, 0.4083, 0.971], ["O", 0.7453, 0.9833, 0.036], ["Zn", 0.7569, 0.7172, 0.5021], ["O", 0.4315, 0.9961, 0.0924], ["O", 0.6899, 0.1149, 0.5259], ["Zn", 0.1132, 0.0124, 0.8022], ["O", 0.2324, 0.6531, 0.3662], ["O", 0.1771, 0.8619, 0.7459], ["Zn", 0.423, 0.7922, 0.1233], ["O", 0.1098, 0.504, 0.7754], ["O", 0.7528, 0.3216, 0.5928], ["Zn", 0.1603, 0.9367, 0.5934], ["Zn", 0.6646, 0.5636, 0.2992], ["O", 0.64, 0.9525, 0.3747], ["Zn", 0.5373, 0.2993, 0.8893], ["Zn", 0.8687, 0.9656, 0.1364], ["O", 0.8798, 0.9012, 0.2856], ["O", 0.5026, 0.4685, 0.5515], ["O", 0.8077, 0.5031, 0.7947], ["Zr", 0.5616, 0.0981, 0.4044], ["O", 0.2811, 0.4036, 0.2875], ["O", 0.4334, 0.7176, 0.636], ["O", 0.5955, 0.2797, 0.3891], ["O", 0.3044, 0.3456, 0.7618], ["Zn", 0.8055, 0.9733, 0.417], ["O", 0.9679, 0.3305, 0.8164], ["O", 0.8011, 0.8828, 0.5537], ["O", 0.8214, 0.2781, 0.3372], ["O", 0.2625, 0.2036, 0.147], ["O", 0.4319, 0.8499, 0.8865], ["O", 0.5406, 0.589, 0.8039], ["Zn", 0.6988, 0.7976, 0.7787], ["Zn", 0.275, 0.465, 0.8723], ["O", 0.5328, 0.2719, 0.7365], ["O", 0.769, 0.1118, 0.7546], ["Zn", 0.0134, 0.2577, 0.9599], ["Zn", 0.0099, 0.6124, 0.0672], ["Zn", 0.8196, 0.4097, 0.0873], ["O", 0.8165, 0.2534, 0.1211], ["O", 0.1096, 0.2172, 0.346], ["O", 0.9837, 0.2469, 0.6089], ["Zn", 0.7167, 0.9953, 0.6436], ["Zn", 0.8551, 0.6146, 0.6793], ["O", 0.2793, 0.6339, 0.8683], ["O", 0.2627, 0.804, 0.0741], ["O", 0.3641, 0.8222, 0.4456], ["O", 0.7485, 0.7194, 0.9238], ["O", 0.2118, 0.068, 0.5032], ["Zr", 0.2973, 0.1871, 0.8586], ["O", 0.9909, 0.8892, 0.0401], ["Zr", 0.5055, 0.4828, 0.1104], ["Zr", 0.6831, 0.2775, 0.2286], ["O", 0.9879, 0.0833, 0.1683], ["Zn", 0.1523, 0.3672, 0.3985], ["Zn", 0.4625, 0.9606, 0.7761], ["O", 0.8343, 0.892, 0.8108], ["O", 0.1817, 0.3093, 0.9401], ["Zn", 0.964, 0.4986, 0.8675], ["O", 0.5948, 0.6087, 0.0421], ["O", 0.1544, 0.5352, 0.1095], ["Zn", 0.9196, 0.8829, 0.6692], ["O", 0.7417, 0.6955, 0.2303], ["Zn", 0.4222, 0.7061, 0.8117], ["Zn", 0.2349, 0.1031, 0.3277], ["Zn", 0.6014, 0.987, 0.1065], ["O", 0.0165, 0.0121, 0.6622], ["O", 0.1724, 0.387, 0.5585], ["Zn", 0.9069, 0.7976, 0.9259], ["O", 0.0391, 0.3177, 0.1157], ["O", 0.7354, 0.527, 0.4377], ["O", 0.16, 0.1705, 0.7478], ["O", 0.5736, 0.8312, 0.1521], ["O", 0.387, 0.2677, 0.5128], ["Zr", 0.5064, 0.8442, 0.5324]]}, "structure_after_r2scan": {"lattice_angstrom": [[11.71, -0.193, -0.07], [-0.193, 12.205, 0.037], [-0.07, 0.037, 11.445]], "sites_fractional": [["Zn", 0.1172, 0.5876, 0.286], ["Zn", 0.0539, 0.0384, 0.0161], ["Zn", 0.2979, 0.6951, 0.5242], ["O", 0.366, 0.43, 0.0215], ["O", 0.2044, 0.0352, 0.9459], ["Zn", 0.8888, 0.7408, 0.2879], ["Zn", 0.6953, 0.733, 0.0723], ["Zn", 0.6665, 0.2128, 0.7031], ["Zn", 0.2544, 0.6428, 0.038], ["O", 0.4005, 0.1561, 0.3156], ["O", 0.899, 0.5141, 0.0208], ["Zn", 0.8007, 0.0331, 0.8993], ["O", 0.3996, 0.6225, 0.1266], ["O", 0.5797, 0.9024, 0.6967], ["O", 0.6858, 0.4458, 0.1828], ["O", 0.5915, 0.7336, 0.4585], ["O", 0.9474, 0.1173, 0.919], ["O", 0.1582, 0.6529, 0.5949], ["Zn", 0.0704, 0.1212, 0.5445], ["Zr", 0.656, 0.5716, 0.8592], ["Zn", 0.8436, 0.2145, 0.4976], ["O", 0.479, 0.039, 0.5395], ["Zn", 0.8677, 0.3704, 0.6928], ["O", 0.0394, 0.6988, 0.926], ["O", 0.4485, 0.1985, 0.9546], ["Zn", 0.023, 0.7332, 0.5273], ["Zr", 0.4381, 0.3461, 0.3669], ["O", 0.0497, 0.4797, 0.3866], ["O", 0.9673, 0.7306, 0.6947], ["Zr", 0.4328, 0.1655, 0.1343], ["O", 0.5022, 0.5059, 0.2921], ["Zr", 0.1314, 0.689, 0.7777], ["O", 0.0303, 0.7068, 0.2114], ["Zn", 0.6215, 0.7967, 0.3004], ["Zr", 0.2037, 0.3701, 0.1048], ["Zr", 0.1297, 0.3446, 0.7451], ["Zn", 0.231, 0.8298, 0.3363], ["Zn", 0.5432, 0.6041, 0.5923], ["O", 0.9275, 0.4939, 0.6006], ["O", 0.1792, 0.9588, 0.2561], ["Zn", 0.1079, 0.8361, 0.129], ["Zn", 0.3541, 0.1307, 0.5994], ["O", 0.8896, 0.68, 0.4459], ["O", 0.5084, 0.3162, 0.1811], ["Zn", 0.0312, 0.9605, 0.3367], ["Zn", 0.9591, 0.1426, 0.7528], ["O", 0.3482, 0.0699, 0.762], ["O", 0.61, 0.1232, 0.2158], ["O", 0.691, 0.6665, 0.6788], ["Zn", 0.6474, 0.3947, 0.5146], ["Zn", 0.3647, 0.5853, 0.2867], ["Zn", 0.314, 0.9289, 0.0072], ["O", 0.9569, 0.087, 0.4133], ["Zn", 0.0869, 0.5122, 0.5645], ["Zr", 0.985, 0.21, 0.2636], ["Zn", 0.8911, 0.5102, 0.4327], ["O", 0.0951, 0.8526, 0.4499], ["Zn", 0.4098, 0.3646, 0.6401], ["O", 0.6179, 0.4214, 0.9539], ["O", 0.7354, 0.9783, 0.0372], ["Zn", 0.7498, 0.7292, 0.5155], ["O", 0.4335, 0.0076, 0.0917], ["O", 0.7182, 0.0925, 0.4877], ["Zn", 0.178, 0.0021, 0.7747], ["O", 0.2542, 0.6682, 0.3564], ["O", 0.2005, 0.8436, 0.7282], ["Zn", 0.4517, 0.7604, 0.0566], ["O", 0.0955, 0.516, 0.7797], ["O", 0.7506, 0.307, 0.5975], ["Zn", 0.2006, 0.9121, 0.5696], ["Zn", 0.67, 0.5607, 0.3018], ["O", 0.5768, 0.9335, 0.3756], ["Zn", 0.5336, 0.3087, 0.8774], ["Zn", 0.8606, 0.9633, 0.1387], ["O", 0.8722, 0.8999, 0.2932], ["O", 0.4943, 0.4604, 0.528], ["O", 0.7958, 0.4958, 0.7989], ["Zr", 0.5615, 0.0987, 0.3981], ["O", 0.2882, 0.4, 0.2848], ["O", 0.4313, 0.7205, 0.6239], ["O", 0.5986, 0.2754, 0.3909], ["O", 0.3159, 0.3558, 0.7779], ["Zn", 0.8203, 0.9809, 0.4249], ["O", 0.9624, 0.3301, 0.8294], ["O", 0.7985, 0.8834, 0.5614], ["O", 0.8357, 0.2686, 0.3303], ["O", 0.2726, 0.2105, 0.0944], ["O", 0.4346, 0.8383, 0.9016], ["O", 0.497, 0.5665, 0.7866], ["Zn", 0.6985, 0.8079, 0.7734], ["Zn", 0.3538, 0.4905, 0.8604], ["O", 0.5325, 0.2813, 0.7177], ["O", 0.7662, 0.1067, 0.7505], ["Zn", 0.9417, 0.262, 0.9905], ["Zn", 0.009, 0.6146, 0.0738], ["Zn", 0.7725, 0.4224, 0.0387], ["O", 0.795, 0.267, 0.0817], ["O", 0.1361, 0.2199, 0.3445], ["O", 0.9786, 0.2365, 0.6121], ["Zn", 0.7129, 1.0, 0.6385], ["Zn", 0.8529, 0.6087, 0.6834], ["O", 0.281, 0.6359, 0.8661], ["O", 0.2574, 0.7976, 0.0826], ["O", 0.3364, 0.8547, 0.4728], ["O", 0.7496, 0.7169, 0.9134], ["O", 0.2198, 0.0645, 0.5158], ["Zr", 0.2788, 0.1961, 0.902], ["O", 0.9802, 0.8903, 0.0432], ["Zr", 0.5104, 0.4844, 0.1044], ["Zr", 0.6942, 0.281, 0.2223], ["O", 0.9805, 0.0814, 0.165], ["Zn", 0.1737, 0.3592, 0.4152], ["Zn", 0.4544, 0.9604, 0.7925], ["O", 0.8338, 0.8971, 0.8119], ["O", 0.1727, 0.3268, 0.9357], ["Zn", 0.9595, 0.4919, 0.8721], ["O", 0.5867, 0.6144, 0.0178], ["O", 0.156, 0.5347, 0.1179], ["Zn", 0.9311, 0.8888, 0.675], ["O", 0.7359, 0.6948, 0.2341], ["Zn", 0.4135, 0.7152, 0.7933], ["Zn", 0.2441, 0.0951, 0.3463], ["Zn", 0.5942, 0.9809, 0.1112], ["O", 0.035, 0.0105, 0.6793], ["O", 0.1808, 0.3874, 0.5807], ["Zn", 0.91, 0.7966, 0.919], ["O", 0.0402, 0.3113, 0.1304], ["O", 0.7306, 0.5128, 0.4436], ["O", 0.1605, 0.184, 0.7648], ["O", 0.5764, 0.8242, 0.1418], ["O", 0.3727, 0.2686, 0.5073], ["Zr", 0.4988, 0.8666, 0.5275]]}, "run_times": ["r²SCAN and HSE06 on the channel's crystal in our DFT code (4 atoms): 11 s on 16 vCPUs (Intel Xeon).", "melt, quench and vibrations of the glass with PET-MAD, 6 runs (132 atoms): 3,112 to 4,442 s each on 4 vCPUs (AMD EPYC).", "r²SCAN relaxation of the glass in our DFT code, 6 runs (132 atoms): 168 to 598 s each on 16 vCPUs (AMD EPYC).", "levels of the glass in our DFT code, once with HSE06 and twice with dielectric-dependent PBE0, 6 runs (132 atoms): 470 to 1,193 s each on 16 vCPUs (AMD EPYC, Intel Xeon).", "melt and quench of the insulator on the channel with PET-MAD, 10 runs (309 atoms): 808 to 10,649 s each on 16 vCPUs (AMD EPYC, Intel Xeon).", "r²SCAN relaxation of the stack in our DFT code, 10 runs (399 atoms): 396 to 1,175 s each on 16 vCPUs (AMD EPYC, Intel Xeon)."]}